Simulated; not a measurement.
{"material": "amorphous SiO₂/largely crystalline HfO₂ with an oxide layer of 75% Sn and 25% Li", "family": "dipole layers between amorphous silica and largely crystalline hafnia", "design": {"dopant": "Sn", "codopant": "Li", "share": 25}, "added_cations_1e14_per_cm2": {"Li": 1.81, "Sn": 5.44}, "method": "Learned potentials made this structure. NEP89 quenched the two films, and PET-MAD relaxed them, and then, with every mass set to 25 u, melted the middle of the stack at 5000 K, held it at 3200 K for 4.5 ps, cooled it to 1400 K in 9 ps and then to 100 K, and relaxed it. r²SCAN at 500 eV (PAW, Γ point, dipole correction) then relaxed it for up to 12 steps, towards 0.12 eV/Å. Atoms tagged 0 stayed where the potentials put them, and those tagged 2 moved as one body. The undoped stacks' and crystalline oxides' values were calculated beforehand in the DFT code, with the same PAW files. A threshold shift is the vacuum step of a blank, which is the same stack with a layer of HfO₂, less this stack's.", "check_against_measurements": "This method missed its check: for six elements, differences between mean shifts were 0.32 V off, where 0.25 was allowed and predicting no change gives 0.44. That supports a large change's direction, and not its size. The other quantities are unchecked. No measured shift was compared for Li. No measured shift was compared for Sn.", "limits": "There is no silicon channel, gate metal or fixed charge, and the layer was put at the interface by hand. The potentials have no explicit long-range electrostatics. PET-MAD's energies favour large dipoles more than r²SCAN's do, so it probably exaggerates differences between layers. The slab's free faces can set its gap. The melt's height is fixed by an assumed volume for each oxide, which the added thickness mostly repeats.", "note": "This is one small glass. Its step scatters from glass to glass by 0.6 to 1.2 V, depending on the layer, so only the mean of many is a prediction. A state's shares are as the DFT code divides it among the atoms, and another division would give other shares.", "zero_of_the_shifts": "The blank only adds HfO₂ to HfO₂, which should shift nothing, yet its vacuum step lies 0.26 ± 0.05 V from that of the stack with no layer, for an unknown cause. So the zero of these shifts is unsure by about that much, and those from the blank were mostly more negative than the measured ones.", "threshold_shift_of_all_cells_V": {"mean": -0.307, "standard_error": 0.076, "cells": 122, "mean_from_the_stack_with_no_layer": -0.059}, "r2SCAN": {"vacuum_step_hafnia_less_silica_eV": -1.103, "slab_gap_eV": 3.127, "highest_filled_state_shares": {"O": 0.96, "Si": 0.0, "Hf": 0.04, "Li": 0.0, "Sn": 0.0}, "lowest_empty_state_shares": {"O": 0.59, "Si": 0.03, "Hf": 0.03, "Li": 0.01, "Sn": 0.34}, "threshold_shift_V": -0.523, "largest_force_left_eV_per_angstrom": 0.093, "dopants": {"Li": {"effective_coordination_number": 4.65, "oxygen_bond_angstrom": 2.04, "share_of_its_oxygens_on_Si": 0.5, "share_of_its_oxygens_on_Hf": 0.6}, "Sn": {"effective_coordination_number": 5.06, "oxygen_bond_angstrom": 2.038, "share_of_its_oxygens_on_Si": 0.42, "share_of_its_oxygens_on_Hf": 0.5}}, "Si_O_Si_bridges": 42, "oxygens_on_one_Si": 13, "O_O_bonds": 0}, "structure_from_the_learned_potentials": {"cell_angstrom": [10.5, 10.5, 29.0], "elements": "O Si O O O O O O O O O O O Si Si Si O O Si Si O O O O Si Si O Si Si O Si O Si O O O O Si O Si Si O O O Si O O O O O Si O O O O O O O Si O Si O Si O O Si Si Si Si O O O O Hf O O O Hf O O O Hf O O Hf O O Hf Hf O O Hf O O O O Hf O O O O Hf Hf O Hf O Hf Hf O Hf O O O Hf O O Hf O O Hf O O O Hf Hf O Hf O O O O Hf Hf O O Hf O O O O O Hf O O Li Sn Sn Li O O O Sn O O Sn O Sn O O O O O Sn O O", "tags": "100110001110111100110010000011100110110001111101011010011110000111001100121121222111221122211111122121222221211212221121221121112212211221112221111111111111111111111", "positions_angstrom": [[6.944, 2.022, 10.032], [8.002, 7.991, 6.195], [7.133, 3.147, 7.566], [7.92, 6.597, 9.663], [0.91, 5.976, 10.566], [8.863, 3.274, 5.658], [6.727, 7.056, 5.808], [1.797, 2.548, 8.645], [9.707, 0.039, 12.183], [5.371, 6.974, 12.431], [2.589, 7.831, 10.107], [3.029, 1.208, 6.731], [1.263, 9.569, 11.334], [6.152, 0.947, 10.973], [0.225, 3.224, 12.307], [6.324, 7.798, 13.463], [7.755, 9.486, 5.534], [6.931, 1.698, 5.309], [4.917, 5.539, 11.8], [2.58, 8.656, 11.549], [6.109, 5.636, 7.941], [7.339, 0.576, 7.67], [0.13, 2.993, 10.697], [2.779, 5.827, 8.547], [5.842, 5.8, 6.354], [6.678, 1.872, 8.437], [9.803, 2.257, 8.114], [6.895, 0.259, 6.111], [4.886, 9.151, 9.658], [9.882, 6.735, 12.848], [0.704, 6.157, 12.171], [10.271, 7.116, 8.326], [10.006, 3.238, 6.796], [0.618, 3.2, 15.26], [8.692, 5.124, 15.317], [5.298, 10.439, 6.113], [5.938, 5.244, 10.573], [4.142, 4.665, 14.497], [10.113, 4.796, 7.241], [2.876, 5.554, 6.947], [8.895, 7.682, 8.985], [4.914, 4.51, 13.053], [9.32, 3.05, 13.085], [6.141, 10.117, 10.019], [10.285, 9.933, 10.783], [1.353, 2.17, 12.916], [8.03, 8.326, 7.78], [3.454, 5.544, 11.099], [1.516, 6.285, 6.362], [0.233, 2.027, 19.909], [1.818, 2.486, 14.488], [4.183, 9.732, 8.279], [4.66, 1.317, 11.532], [0.881, 2.665, 6.146], [4.234, 6.1, 6.224], [9.398, 8.775, 10.098], [7.622, 8.434, 12.753], [4.085, 9.286, 11.119], [2.436, 6.242, 10.034], [3.01, 3.944, 6.754], [10.464, 6.344, 6.902], [6.355, 4.455, 5.539], [4.367, 0.51, 7.317], [0.928, 4.65, 12.707], [2.1, 0.967, 14.972], [6.344, 6.29, 9.398], [2.219, 2.569, 7.065], [7.271, 3.165, 5.953], [0.363, 2.122, 9.342], [5.428, 7.641, 9.451], [9.401, 7.14, 5.896], [5.075, 1.674, 8.219], [7.384, 7.039, 20.012], [9.19, 10.0, 23.263], [2.066, 1.807, 17.905], [8.198, 1.126, 14.965], [5.689, 8.536, 21.869], [9.639, 0.197, 19.702], [2.19, 0.759, 21.683], [2.19, 3.285, 21.871], [7.44, 0.794, 23.638], [7.981, 3.189, 18.335], [0.245, 10.105, 17.012], [5.107, 1.477, 14.468], [7.439, 7.418, 22.159], [3.938, 6.044, 23.63], [1.941, 7.291, 12.539], [2.151, 0.102, 16.805], [2.19, 10.002, 23.264], [3.941, 8.852, 23.69], [9.188, 0.754, 21.68], [5.555, 6.27, 19.4], [5.673, 9.595, 19.083], [7.463, 2.098, 20.072], [5.145, 4.529, 15.777], [9.593, 4.636, 18.956], [5.798, 0.952, 19.546], [3.94, 0.794, 23.634], [2.19, 8.535, 21.872], [0.768, 7.296, 15.219], [5.69, 6.011, 21.678], [2.068, 8.285, 19.67], [3.939, 2.169, 22.163], [9.189, 3.28, 21.874], [5.69, 4.753, 23.259], [7.436, 3.604, 23.689], [3.938, 7.42, 22.161], [8.797, 9.529, 16.998], [7.438, 8.852, 23.686], [6.808, 5.526, 16.242], [5.575, 7.097, 17.461], [0.441, 3.601, 23.689], [4.772, 4.526, 19.131], [5.69, 10.003, 23.263], [9.191, 8.531, 21.871], [0.437, 6.042, 23.639], [9.069, 6.706, 18.99], [3.533, 6.148, 14.595], [9.193, 6.004, 21.678], [4.946, 9.075, 17.302], [2.184, 6.008, 21.68], [3.94, 3.603, 23.689], [7.226, 5.12, 18.189], [9.386, 7.023, 14.786], [0.439, 7.414, 22.164], [4.385, 0.733, 17.121], [3.857, 3.039, 18.227], [3.911, 7.368, 20.022], [0.44, 8.851, 23.691], [7.439, 6.045, 23.63], [6.693, 9.912, 16.525], [2.189, 4.752, 23.262], [7.438, 2.167, 22.164], [7.341, 3.199, 16.201], [4.019, 1.891, 19.901], [0.44, 2.166, 22.163], [5.689, 3.286, 21.869], [0.436, 7.173, 19.809], [0.935, 9.901, 19.862], [3.31, 9.003, 15.861], [5.692, 0.76, 21.682], [9.19, 4.751, 23.263], [0.437, 0.792, 23.635], [5.992, 2.35, 17.997], [2.052, 0.994, 19.808], [6.225, 1.371, 16.065], [8.261, 10.202, 13.476], [1.233, 0.219, 13.024], [8.78, 7.284, 16.993], [5.449, 9.034, 14.054], [2.3, 4.327, 18.293], [4.64, 0.109, 13.152], [9.041, 9.041, 14.952], [8.418, 0.758, 18.165], [2.527, 7.797, 14.529], [9.615, 2.811, 17.195], [0.625, 3.35, 18.387], [6.882, 6.899, 14.715], [2.877, 9.408, 13.16], [3.087, 3.457, 14.643], [0.13, 0.575, 9.71], [6.823, 0.582, 12.408], [9.128, 3.076, 15.118], [9.031, 8.898, 18.944], [2.98, 9.267, 18.24]]}, "structure_after_r2SCAN": {"cell_angstrom": [10.5, 10.5, 29.0], "elements": "O Si O O O O O O O O O O O Si Si Si O O Si Si O O O O Si Si O Si Si O Si O Si O O O O Si O Si Si O O O Si O O O O O Si O O O O O O O Si O Si O Si O O Si Si Si Si O O O O Hf O O O Hf O O O Hf O O Hf O O Hf Hf O O Hf O O O O Hf O O O O Hf Hf O Hf O Hf Hf O Hf O O O Hf O O Hf O O Hf O O O Hf Hf O Hf O O O O Hf Hf O O Hf O O O O O Hf O O Li Sn Sn Li O O O Sn O O Sn O Sn O O O O O Sn O O", "tags": "100110001110111100110010000011100110110001111101011010011110000111001100121121222111221122211111122121222221211212221121221121112212211221112221111111111111111111111", "positions_angstrom": [[6.942, 2.022, 10.028], [8.002, 7.991, 6.195], [7.133, 3.147, 7.566], [7.927, 6.589, 9.659], [0.886, 5.893, 10.519], [8.863, 3.274, 5.658], [6.727, 7.056, 5.808], [1.797, 2.548, 8.645], [9.742, -0.022, 12.159], [5.257, 6.897, 12.395], [2.623, 7.735, 10.131], [3.029, 1.208, 6.731], [1.29, 9.508, 11.293], [6.162, 0.937, 10.966], [0.215, 3.136, 12.265], [6.311, 7.692, 13.352], [7.755, 9.486, 5.534], [6.931, 1.698, 5.309], [4.891, 5.441, 11.756], [2.59, 8.582, 11.535], [6.109, 5.636, 7.941], [7.339, 0.576, 7.67], [0.095, 2.969, 10.659], [2.779, 5.827, 8.547], [5.842, 5.8, 6.354], [6.678, 1.872, 8.437], [9.803, 2.257, 8.114], [6.895, 0.259, 6.111], [4.904, 9.146, 9.641], [9.825, 6.637, 12.76], [0.662, 6.064, 12.116], [10.271, 7.116, 8.326], [10.006, 3.238, 6.796], [0.637, 3.027, 15.167], [8.7, 4.929, 15.221], [5.298, 10.439, 6.113], [5.932, 5.215, 10.538], [4.171, 4.504, 14.423], [10.113, 4.796, 7.241], [2.876, 5.554, 6.947], [8.895, 7.682, 8.985], [4.945, 4.382, 12.98], [9.314, 2.912, 13.028], [6.152, 10.113, 10.003], [10.324, 9.906, 10.75], [1.372, 2.083, 12.814], [8.03, 8.326, 7.78], [3.418, 5.399, 11.082], [1.516, 6.285, 6.362], [0.22, 1.837, 19.726], [1.845, 2.341, 14.388], [4.183, 9.732, 8.279], [4.666, 1.282, 11.522], [0.881, 2.665, 6.146], [4.234, 6.1, 6.224], [9.4, 8.772, 10.084], [7.54, 8.342, 12.539], [4.074, 9.27, 11.084], [2.425, 6.154, 10.042], [3.01, 3.944, 6.754], [10.464, 6.344, 6.902], [6.355, 4.455, 5.539], [4.367, 0.51, 7.317], [0.889, 4.569, 12.682], [2.136, 0.807, 14.828], [6.352, 6.287, 9.394], [2.219, 2.569, 7.065], [7.271, 3.165, 5.953], [0.369, 2.1, 9.322], [5.441, 7.637, 9.444], [9.401, 7.14, 5.896], [5.075, 1.674, 8.219], [7.377, 6.865, 19.847], [9.181, 9.789, 23.08], [2.066, 1.621, 17.756], [8.24, 0.903, 14.894], [5.68, 8.326, 21.687], [9.617, 0.01, 19.531], [2.181, 0.549, 21.5], [2.182, 3.074, 21.688], [7.431, 0.583, 23.456], [7.988, 3.002, 18.199], [0.238, 9.934, 16.827], [5.09, 1.346, 14.422], [7.43, 7.207, 21.977], [3.929, 5.834, 23.448], [1.893, 7.185, 12.503], [2.14, -0.07, 16.675], [2.181, 9.791, 23.082], [3.932, 8.642, 23.508], [9.179, 0.543, 21.497], [5.549, 6.072, 19.254], [5.679, 9.395, 18.959], [7.459, 1.896, 19.899], [5.175, 4.378, 15.694], [9.606, 4.45, 18.774], [5.773, 0.765, 19.378], [3.931, 0.583, 23.452], [2.181, 8.324, 21.689], [0.774, 7.082, 15.175], [5.682, 5.8, 21.495], [2.055, 8.095, 19.509], [3.931, 1.958, 21.981], [9.181, 3.069, 21.692], [5.681, 4.543, 23.077], [7.428, 3.393, 23.507], [3.929, 7.21, 21.978], [8.776, 9.359, 16.828], [7.43, 8.641, 23.503], [6.83, 5.412, 16.139], [5.595, 6.923, 17.311], [0.432, 3.39, 23.507], [4.749, 4.34, 18.989], [5.682, 9.792, 23.08], [9.182, 8.32, 21.689], [0.428, 5.831, 23.457], [9.056, 6.515, 18.847], [3.518, 5.963, 14.533], [9.184, 5.793, 21.496], [4.945, 8.892, 17.193], [2.175, 5.798, 21.498], [3.931, 3.393, 23.506], [7.22, 4.931, 18.07], [9.394, 6.813, 14.717], [0.43, 7.204, 21.982], [4.423, 0.554, 17.041], [3.865, 2.869, 18.052], [3.906, 7.174, 19.832], [0.431, 8.64, 23.508], [7.43, 5.834, 23.448], [6.681, 9.717, 16.387], [2.18, 4.542, 23.08], [7.43, 1.956, 21.982], [7.357, 2.998, 16.079], [4.003, 1.716, 19.73], [0.431, 1.955, 21.981], [5.681, 3.076, 21.686], [0.424, 6.981, 19.633], [0.9, 9.698, 19.699], [3.302, 8.814, 15.767], [5.683, 0.55, 21.5], [9.181, 4.541, 23.08], [0.429, 0.581, 23.452], [5.994, 2.201, 17.861], [2.044, 0.788, 19.64], [6.254, 1.188, 15.97], [8.251, 10.032, 13.358], [1.236, 0.123, 12.988], [8.712, 7.076, 16.834], [5.496, 8.952, 13.988], [2.3, 4.149, 18.03], [4.634, -0.001, 13.084], [9.02, 8.826, 14.796], [8.388, 0.57, 17.992], [2.515, 7.602, 14.463], [9.625, 2.594, 17.066], [0.64, 3.175, 18.222], [6.91, 6.748, 14.547], [2.898, 9.253, 13.127], [3.117, 3.296, 14.566], [0.18, 0.549, 9.685], [6.85, 0.545, 12.378], [9.14, 2.885, 15.037], [9.032, 8.708, 18.747], [2.978, 9.141, 18.128]]}, "run_times": ["melt and quench of 2 cells with the learned potential PET-MAD, 64 runs (165 atoms): 2,043 to 7,352 s each on 4 vCPUs (AMD EPYC, Intel Xeon).", "r²SCAN relaxation, 126 runs (165 atoms): 115 to 735 s each on 16 vCPUs (AMD EPYC, Intel Xeon).", "HSE06 single point, 3 runs (165 atoms): 440 to 572 s each on 16 vCPUs (AMD EPYC)."]}